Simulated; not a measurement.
{"material": "amorphous Al₂Zr₂O₇ on monolayer MoTe₂", "family": "amorphous insulators on monolayer channels", "design": {"channel": "MoTe2", "host": "Zr", "guest": "Al", "share": 0.5, "nitrogen": 0}, "what": "one periodic stack of amorphous Al₂Zr₂O₇ and monolayer MoTe₂, with two interfaces", "formula": "Al28Mo12Zr28H8O102Te24", "method": "A stack is periodic, with one perfect trigonal prismatic sheet of 12 formula units between the two faces of a film of the insulator. The film was melted and quenched alone by the learned potential PET-MAD, with every mass set to 25 u, and four hydrogens on each face, which extra anions balance (two H₂O in an oxide). Restraints kept it within 21 Å, the anions apart, and each hydrogen on an anion near its face. That potential, with D3's dispersion, laid the sheet on the film and set the stack's height. Then r²SCAN+rVV10 relaxed its atoms for up to about eight steps at Γ, and r²SCAN at one other k-point lined up the sheet and the film's middle by the potentials at their atoms. The insulator's edges are medians over 6 cells of the glass alone, which PET-MAD quenched and r²SCAN relaxed. They are from PBE0 with 1/ε∞ of exact exchange, in one snapshot of PET-MAD's zero-point and 300 K vibrations. The sheet is cut from the 2H crystal, as r²SCAN+rVV10 relaxes that. Its edges are the free sheet's in HSE06, each moved as spin–orbit coupling moves r²SCAN's. The code is our DFT code, but for the crystal, the spin–orbit shifts and the glass's ε∞, which are VASP's.", "check_against_measurements": {"summary": "This method failed its check, against 20 barriers for holes by photoemission on MoS₂ and WS₂ of one or more layers. A change of insulator was 1.31 eV off (root mean square), where 0.5 was allowed and predicting no change gives 1.28. The values were 1.0 eV off, and the worst, one each of TiO₂ and ZnO, 2.5 eV. Three changes of channel on silica were 0.95 eV off, against 0.57. Six conduction edges by internal photoemission were from 0.4 eV too low to 1.4 eV too high. These figures are from before hydrogen was tethered to the anions in the melt. The channel's gap, which the barrier for electrons subtracts, is unchecked, as are the density, the permittivity and the bonds.", "properties": {}}, "caveats": ["The barriers rest on the dipoles of the film's faces, which the potential and the assumed amount of hydrogen set, and the standard errors leave that out. The potential feels no long-range field, and nothing keeps a film unpolarised. So a stack's barriers are for the film's middle, between faces whose own can differ by 2 eV. An insulator that is grown on a sheet may meet it quite differently, and its screening of the sheet's gap isn't included.", "A stack has a gap if r²SCAN gives it over 0.3 eV at its one k-point. The others are averaged in, and the mean is unsound if they are the majority.", "By our own rule, a cell is partly crystallised if its cations' strongest Bragg peak is over half a perfect crystal's. Glassy ones have 0.15 to 0.4 of it, and some lie between.", "The hybrid's gaps of these glasses can miss those of real films by about 2 eV either way. Silica's is 9.9 eV against a measured 8.9 (Afanas'ev and Stesmans, 2000).", "The quick quench leaves defects in some films, such as molecules of water, or silicon with under four anions."], "this_stack": {"electron_barrier_ev": 1.324, "hole_barrier_ev": 3.638, "r2scan_gap_at_one_k_point_ev": 1.52}, "mean_of_all_stacks": {"electron_barrier_ev": 1.435, "hole_barrier_ev": 3.525, "percent_with_a_gap": 100.0}, "partly_crystallised": false, "strongest_bragg_peak_of_the_cations": 0.245, "closest_pair_across_without_hydrogen": {"atoms": "Te–O", "angstrom": 3.11}, "hydrogens_on_no_anion": 0, "quench_ps": 15.0, "structure_from_learned_potential": {"lattice_angstrom": [[12.271, 0.0, 0.0], [-6.135, 10.627, 0.0], [0.0, 0.0, 26.244]], "sites_fractional": [["Mo", 0.1714, 0.6852, 0.0693], ["Te", 0.8381, 0.3523, 0.0016], ["Te", 0.8375, 0.3519, 0.138], ["Mo", 0.339, 0.0191, 0.0699], ["Te", 0.0052, 0.6849, 0.0004], ["Te", 0.0056, 0.6863, 0.1378], ["Mo", 0.173, 0.1861, 0.0714], ["Te", 0.8391, 0.8525, 0.9996], ["Te", 0.8387, 0.855, 0.1343], ["Mo", 0.3379, 0.5188, 0.0701], ["Te", 0.0091, 0.1867, 0.0019], ["Te", 0.0031, 0.1846, 0.1382], ["Mo", 0.5043, 0.8521, 0.069], ["Te", 0.1713, 0.5179, 0.0013], ["Te", 0.1715, 0.5194, 0.1387], ["Mo", 0.5052, 0.3518, 0.0702], ["Te", 0.1735, 0.0219, 0.002], ["Te", 0.1712, 0.0167, 0.1385], ["Mo", 0.6712, 0.6856, 0.0682], ["Te", 0.3379, 0.351, 0.0023], ["Te", 0.3397, 0.3537, 0.1394], ["Mo", 0.8384, 0.021, 0.0678], ["Te", 0.5033, 0.6847, 0.0007], ["Te", 0.5061, 0.6863, 0.1375], ["Mo", 0.6708, 0.1849, 0.0694], ["Te", 0.3375, 0.8524, 0.0007], ["Te", 0.3377, 0.8514, 0.1376], ["Mo", 0.8391, 0.5198, 0.0696], ["Te", 0.5046, 0.1852, 0.0011], ["Te", 0.505, 0.1846, 0.1386], ["Mo", 0.0065, 0.8525, 0.0684], ["Te", 0.6713, 0.5172, 0.001], ["Te", 0.6726, 0.521, 0.1377], ["Mo", 0.0052, 0.3522, 0.0701], ["Te", 0.6702, 0.0188, 0.0001], ["Te", 0.6718, 0.0184, 0.137], ["O", 0.576, 0.0671, 0.6358], ["Zr", 0.8556, 0.1648, 0.8313], ["Zr", 0.1923, 0.397, 0.4268], ["Al", 0.6262, 0.9215, 0.798], ["Zr", 0.6626, 0.6468, 0.5616], ["O", 0.0332, 0.27, 0.3752], ["O", 0.8788, 0.8782, 0.7112], ["Al", 0.6814, 0.4267, 0.4723], ["Al", 0.3276, 0.6723, 0.4545], ["O", 0.14, 0.9018, 0.696], ["Zr", 0.6117, 0.8856, 0.488], ["O", 0.7778, 0.3741, 0.5025], ["Zr", 0.1244, 0.1825, 0.3435], ["Al", 0.8657, 0.9117, 0.4429], ["Al", 0.1168, 0.1284, 0.4686], ["Zr", 0.9019, 0.1712, 0.4378], ["Zr", 0.8165, 0.3566, 0.5775], ["O", 0.1789, 0.1371, 0.6804], ["O", 0.3113, 0.517, 0.4827], ["O", 0.9756, 0.6277, 0.8269], ["O", 0.8213, 0.7827, 0.2444], ["O", 0.944, 0.4951, 0.748], ["Zr", 0.4046, 0.2017, 0.5169], ["Al", 0.2243, 0.7151, 0.5445], ["O", 0.5642, 0.6081, 0.3457], ["Zr", 0.9747, 0.5093, 0.4785], ["Al", 0.9018, 0.6213, 0.5982], ["O", 0.4815, 0.9808, 0.2467], ["O", 0.9101, 0.6217, 0.4578], ["O", 0.5203, 0.3366, 0.4771], ["O", 0.5696, 0.9474, 0.3493], ["Al", 0.4628, 0.5677, 0.6916], ["O", 0.0056, 0.113, 0.5859], ["O", 0.7276, 0.9186, 0.4216], ["O", 0.7303, 0.5595, 0.6083], ["O", 0.1514, 0.9101, 0.8928], ["O", 0.2069, 0.33, 0.5799], ["Zr", 0.2577, 0.5679, 0.3072], ["O", 0.921, 0.7461, 0.5444], ["Al", 0.48, 0.1165, 0.6048], ["Al", 0.9361, 0.4352, 0.687], ["O", 0.1793, 0.0551, 0.3622], ["O", 0.3594, 0.5326, 0.6395], ["O", 0.985, 0.0724, 0.2989], ["O", 0.7028, 0.9547, 0.6707], ["O", 0.8223, 0.6028, 0.3426], ["Zr", 0.3706, 0.131, 0.3757], ["O", 0.3091, 0.8024, 0.4213], ["O", 0.5623, 0.2112, 0.7968], ["Al", 0.1685, 0.6915, 0.3861], ["Zr", 0.2777, 0.6419, 0.6495], ["O", 0.2081, 0.758, 0.6077], ["O", 0.2452, 0.5909, 0.5741], ["O", 0.7172, 0.0822, 0.7721], ["O", 0.2971, 0.7773, 0.7089], ["O", 0.1908, 0.8466, 0.5152], ["O", 0.5994, 0.709, 0.6736], ["O", 0.5618, 0.006, 0.4529], ["O", 0.6946, 0.4972, 0.7816], ["O", 0.2202, 0.2413, 0.4213], ["O", 0.861, 0.1845, 0.908], ["O", 0.135, 0.9685, 0.5908], ["Al", 0.0516, 0.2606, 0.555], ["Zr", 0.6949, 0.1097, 0.6952], ["O", 0.9545, 0.5454, 0.554], ["Al", 0.5987, 0.8228, 0.6177], ["O", 0.7952, 0.3498, 0.3144], ["O", 0.7598, 0.8136, 0.6049], ["O", 0.0082, 0.9654, 0.4968], ["O", 0.8732, 0.7763, 0.8178], ["O", 0.1777, 0.6158, 0.7876], ["O", 0.3607, 0.5131, 0.2623], ["O", 0.2291, 0.5753, 0.3976], ["Zr", 0.569, 0.3927, 0.6312], ["Al", 0.4309, 0.9253, 0.6693], ["O", 0.263, 0.2503, 0.2842], ["O", 0.4987, 0.738, 0.4392], ["O", 0.0724, 0.4444, 0.3034], ["O", 0.4529, 0.8086, 0.6383], ["Al", 0.892, 0.9165, 0.7831], ["O", 0.101, 0.5538, 0.6794], ["O", 0.5033, 0.0085, 0.726], ["O", 0.0017, 0.5574, 0.3898], ["O", 0.9905, 0.3707, 0.4425], ["O", 0.783, 0.1878, 0.3921], ["Al", 0.1879, 0.0477, 0.7313], ["O", 0.87, 0.7785, 0.4215], ["Zr", 0.3534, 0.5116, 0.561], ["O", 0.2264, 0.1573, 0.5199], ["Al", 0.9091, 0.9107, 0.2942], ["O", 0.6059, 0.3032, 0.6903], ["O", 0.351, 0.0826, 0.4496], ["O", 0.7141, 0.4205, 0.4087], ["O", 0.016, 0.8594, 0.3004], ["Zr", 0.5543, 0.339, 0.7543], ["Zr", 0.6542, 0.3629, 0.3421], ["O", 0.4413, 0.0642, 0.5398], ["O", 0.9832, 0.0612, 0.4181], ["Zr", 0.4243, 0.4366, 0.3095], ["O", 0.339, 0.1286, 0.7582], ["Zr", 0.7199, 0.6478, 0.3041], ["O", 0.3234, 0.7119, 0.246], ["O", 0.2787, 0.4178, 0.3551], ["Al", 0.9702, 0.8146, 0.6917], ["Al", 0.341, 0.7093, 0.7654], ["Al", 0.9325, 0.674, 0.3929], ["O", 0.3943, 0.2183, 0.6013], ["O", 0.6966, 0.5693, 0.4981], ["O", 0.3979, 0.9997, 0.865], ["O", 0.0708, 0.2435, 0.4884], ["O", 0.665, 0.9343, 0.5642], ["Al", 0.0143, 0.5041, 0.8074], ["O", 0.9956, 0.7468, 0.6382], ["O", 0.4324, 0.7222, 0.3309], ["Al", 0.8432, 0.6246, 0.7916], ["O", 0.9434, 0.703, 0.7381], ["O", 0.6813, 0.9887, 0.8588], ["O", 0.8658, 0.4775, 0.6384], ["Al", 0.1812, 0.8791, 0.6312], ["O", 0.7105, 0.8532, 0.7714], ["O", 0.2075, 0.8504, 0.7861], ["Zr", 0.1077, 0.692, 0.7338], ["O", 0.5255, 0.6925, 0.5636], ["O", 0.4526, 0.3058, 0.3525], ["Zr", 0.594, 0.7898, 0.3684], ["O", 0.7607, 0.8308, 0.3274], ["O", 0.7606, 0.8094, 0.5018], ["O", 0.6053, 0.4645, 0.2842], ["O", 0.9229, 0.0601, 0.8113], ["O", 0.1606, 0.6223, 0.4868], ["Al", 0.6213, 0.0779, 0.3898], ["Zr", 0.366, 0.9336, 0.4775], ["O", 0.3467, 0.991, 0.6398], ["O", 0.8216, 0.0519, 0.4975], ["Zr", 0.4216, 0.036, 0.7891], ["Zr", 0.8477, 0.9603, 0.5583], ["Al", 0.0729, 0.884, 0.533], ["Zr", 0.3983, 0.8636, 0.305], ["Al", 0.8401, 0.705, 0.4831], ["O", 0.4617, 0.8352, 0.798], ["O", 0.2154, 0.7158, 0.3218], ["O", 0.9641, 0.3532, 0.8268], ["O", 0.0938, 0.7899, 0.387], ["Zr", 0.0695, 0.8384, 0.8282], ["O", 0.5535, 0.1659, 0.3668], ["Al", 0.1434, 0.9037, 0.3387], ["O", 0.9399, 0.3048, 0.5624], ["O", 0.3872, 0.793, 0.5126], ["O", 0.0678, 0.9725, 0.7793], ["O", 0.3739, 0.6108, 0.73], ["O", 0.3125, 0.9674, 0.3313], ["O", 0.8489, 0.2713, 0.6775], ["Zr", 0.1957, 0.1579, 0.6077], ["O", 0.6199, 0.2797, 0.5887], ["Zr", 0.9432, 0.3827, 0.3555], ["Al", 0.7205, 0.8402, 0.7048], ["O", 0.4998, 0.4695, 0.5756], ["O", 0.4969, 0.4426, 0.6971], ["H", 0.3867, 0.7058, 0.2265], ["H", 0.2299, 0.2446, 0.2504], ["H", 0.5627, 0.0072, 0.2321], ["H", 0.8837, 0.7704, 0.2269], ["H", 0.2438, 0.9492, 0.891], ["H", 0.6758, 0.9531, 0.8919], ["H", 0.9189, 0.2718, 0.9151], ["H", 0.4166, 0.9373, 0.8775]]}, "structure_after_r2scan": {"lattice_angstrom": [[12.271, 0.0, 0.0], [-6.135, 10.627, 0.0], [0.0, 0.0, 26.244]], "sites_fractional": [["Mo", 0.1764, 0.7224, 0.07], ["Te", 0.8455, 0.3909, 0.002], ["Te", 0.8453, 0.3909, 0.1379], ["Mo", 0.3458, 0.0592, 0.0704], ["Te", 0.0118, 0.7236, 0.0007], ["Te", 0.0114, 0.7251, 0.1385], ["Mo", 0.1792, 0.2238, 0.0713], ["Te", 0.8463, 0.8927, 0.0006], ["Te", 0.8476, 0.8962, 0.1352], ["Mo", 0.3458, 0.5585, 0.071], ["Te", 0.0172, 0.2259, 0.0016], ["Te", 0.0115, 0.2245, 0.1391], ["Mo", 0.5116, 0.8901, 0.0712], ["Te", 0.1797, 0.5575, 0.0015], ["Te", 0.177, 0.5563, 0.1389], ["Mo", 0.5139, 0.3908, 0.0704], ["Te", 0.181, 0.0609, 0.0015], ["Te", 0.1786, 0.0564, 0.1394], ["Mo", 0.6785, 0.7242, 0.0694], ["Te", 0.3459, 0.3911, 0.0028], ["Te", 0.347, 0.391, 0.1392], ["Mo", 0.8462, 0.062, 0.0685], ["Te", 0.5112, 0.7245, 0.0019], ["Te", 0.5142, 0.7247, 0.1392], ["Mo", 0.6767, 0.2229, 0.0697], ["Te", 0.3451, 0.8906, 0.0025], ["Te", 0.3428, 0.8898, 0.1387], ["Mo", 0.8456, 0.5591, 0.0698], ["Te", 0.5115, 0.2243, 0.0011], ["Te", 0.5126, 0.224, 0.1394], ["Mo", 0.0148, 0.8922, 0.0689], ["Te", 0.6786, 0.5575, 0.0012], ["Te", 0.6797, 0.5589, 0.1385], ["Mo", 0.0137, 0.3906, 0.0699], ["Te", 0.6747, 0.055, 0.0013], ["Te", 0.6798, 0.0587, 0.1384], ["O", 0.575, 0.0573, 0.6346], ["Zr", 0.8552, 0.1583, 0.8318], ["Zr", 0.1926, 0.3866, 0.4259], ["Al", 0.6273, 0.9161, 0.7971], ["Zr", 0.6604, 0.6378, 0.561], ["O", 0.0329, 0.2607, 0.3762], ["O", 0.8787, 0.8704, 0.711], ["Al", 0.6807, 0.4162, 0.4733], ["Al", 0.3243, 0.6613, 0.4547], ["O", 0.1386, 0.8914, 0.6963], ["Zr", 0.609, 0.8739, 0.4883], ["O", 0.7756, 0.3662, 0.5059], ["Zr", 0.1215, 0.1717, 0.3425], ["Al", 0.8628, 0.9, 0.4414], ["Al", 0.1146, 0.118, 0.4675], ["Zr", 0.8986, 0.1601, 0.4374], ["Zr", 0.8187, 0.3492, 0.5804], ["O", 0.1773, 0.1262, 0.6795], ["O", 0.3079, 0.5066, 0.483], ["O", 0.9822, 0.625, 0.8241], ["O", 0.815, 0.7773, 0.2437], ["O", 0.9447, 0.4844, 0.7489], ["Zr", 0.4008, 0.1905, 0.515], ["Al", 0.2209, 0.7058, 0.5444], ["O", 0.5633, 0.5984, 0.345], ["Zr", 0.9701, 0.4968, 0.4791], ["Al", 0.9008, 0.615, 0.5977], ["O", 0.491, 0.9675, 0.2486], ["O", 0.9019, 0.6061, 0.4574], ["O", 0.5187, 0.3291, 0.4774], ["O", 0.5657, 0.9344, 0.3498], ["Al", 0.4614, 0.5596, 0.6912], ["O", 0.0047, 0.1052, 0.5844], ["O", 0.7244, 0.9068, 0.4219], ["O", 0.7289, 0.5516, 0.6074], ["O", 0.1544, 0.9144, 0.8932], ["O", 0.2065, 0.3215, 0.5791], ["Zr", 0.2535, 0.557, 0.3065], ["O", 0.9194, 0.7372, 0.543], ["Al", 0.4798, 0.1086, 0.6039], ["Al", 0.9358, 0.4303, 0.6871], ["O", 0.1753, 0.0435, 0.3608], ["O", 0.357, 0.5251, 0.6395], ["O", 0.983, 0.0612, 0.2985], ["O", 0.7023, 0.9467, 0.6702], ["O", 0.8086, 0.5808, 0.3456], ["Zr", 0.3684, 0.1215, 0.3739], ["O", 0.3065, 0.7909, 0.4211], ["O", 0.5638, 0.2016, 0.7953], ["Al", 0.1645, 0.6793, 0.3866], ["Zr", 0.2765, 0.6357, 0.6497], ["O", 0.208, 0.7512, 0.6078], ["O", 0.2431, 0.5827, 0.5744], ["O", 0.721, 0.076, 0.7701], ["O", 0.2967, 0.7715, 0.7092], ["O", 0.1887, 0.8373, 0.5148], ["O", 0.5983, 0.7013, 0.6729], ["O", 0.5594, 0.9948, 0.4526], ["O", 0.6962, 0.489, 0.7817], ["O", 0.219, 0.2292, 0.42], ["O", 0.8457, 0.1801, 0.9071], ["O", 0.1354, 0.9615, 0.5899], ["Al", 0.0517, 0.253, 0.5537], ["Zr", 0.6949, 0.1032, 0.6937], ["O", 0.9542, 0.5384, 0.5546], ["Al", 0.5984, 0.8152, 0.6171], ["O", 0.7904, 0.3373, 0.3143], ["O", 0.7575, 0.8051, 0.6038], ["O", 0.006, 0.9563, 0.4964], ["O", 0.8753, 0.7682, 0.8165], ["O", 0.1802, 0.6092, 0.7879], ["O", 0.3588, 0.5054, 0.2624], ["O", 0.2242, 0.5628, 0.3984], ["Zr", 0.5678, 0.3843, 0.6309], ["Al", 0.4314, 0.9188, 0.6686], ["O", 0.2605, 0.2416, 0.2842], ["O", 0.495, 0.7264, 0.4396], ["O", 0.0684, 0.4311, 0.3044], ["O", 0.4523, 0.8008, 0.6383], ["Al", 0.8914, 0.9086, 0.7834], ["O", 0.1002, 0.5494, 0.6797], ["O", 0.5062, 0.0034, 0.7247], ["O", 0.9983, 0.5461, 0.3897], ["O", 0.9805, 0.357, 0.4425], ["O", 0.7799, 0.1725, 0.3906], ["Al", 0.1876, 0.0388, 0.731], ["O", 0.8681, 0.7672, 0.4208], ["Zr", 0.3519, 0.5038, 0.561], ["O", 0.2235, 0.1473, 0.5189], ["Al", 0.9034, 0.8994, 0.2937], ["O", 0.6049, 0.2952, 0.6905], ["O", 0.3489, 0.0717, 0.4482], ["O", 0.7141, 0.397, 0.411], ["O", 0.0015, 0.8386, 0.305], ["Zr", 0.5541, 0.3307, 0.7548], ["Zr", 0.655, 0.358, 0.3428], ["O", 0.4404, 0.0559, 0.5389], ["O", 0.9803, 0.0503, 0.4174], ["Zr", 0.4237, 0.4283, 0.3083], ["O", 0.3392, 0.1182, 0.7573], ["Zr", 0.7197, 0.6389, 0.3031], ["O", 0.3214, 0.7046, 0.2472], ["O", 0.2793, 0.4097, 0.3553], ["Al", 0.9687, 0.8058, 0.6907], ["Al", 0.342, 0.7036, 0.7652], ["Al", 0.9282, 0.6607, 0.3925], ["O", 0.3936, 0.2098, 0.5998], ["O", 0.693, 0.5599, 0.4976], ["O", 0.3966, 0.997, 0.8641], ["O", 0.0699, 0.234, 0.4872], ["O", 0.6641, 0.9262, 0.5638], ["Al", 0.0178, 0.4966, 0.8079], ["O", 0.9949, 0.7443, 0.6356], ["O", 0.4263, 0.7085, 0.3327], ["Al", 0.8451, 0.6175, 0.7905], ["O", 0.9385, 0.6888, 0.7348], ["O", 0.678, 0.9829, 0.8576], ["O", 0.8672, 0.4759, 0.6393], ["Al", 0.1803, 0.8719, 0.6309], ["O", 0.7099, 0.8452, 0.771], ["O", 0.207, 0.8447, 0.7868], ["Zr", 0.1072, 0.6859, 0.736], ["O", 0.5239, 0.6856, 0.5622], ["O", 0.4539, 0.2975, 0.3516], ["Zr", 0.5898, 0.778, 0.3685], ["O", 0.7567, 0.82, 0.328], ["O", 0.7595, 0.8004, 0.5009], ["O", 0.604, 0.4574, 0.2832], ["O", 0.9196, 0.0489, 0.8136], ["O", 0.1567, 0.612, 0.4869], ["Al", 0.6174, 0.0664, 0.3893], ["Zr", 0.3649, 0.9237, 0.4766], ["O", 0.346, 0.9841, 0.6395], ["O", 0.8191, 0.0427, 0.4975], ["Zr", 0.4219, 0.0258, 0.7886], ["Zr", 0.8476, 0.9517, 0.5569], ["Al", 0.0715, 0.8755, 0.5325], ["Zr", 0.3952, 0.8513, 0.3054], ["Al", 0.8374, 0.6944, 0.4824], ["O", 0.4626, 0.8333, 0.796], ["O", 0.2101, 0.7024, 0.3223], ["O", 0.9683, 0.346, 0.8272], ["O", 0.0905, 0.7778, 0.3884], ["Zr", 0.0719, 0.8361, 0.83], ["O", 0.5491, 0.1534, 0.3662], ["Al", 0.1375, 0.8903, 0.3395], ["O", 0.9437, 0.302, 0.5606], ["O", 0.3839, 0.7832, 0.5125], ["O", 0.0677, 0.9657, 0.7789], ["O", 0.3743, 0.6048, 0.7297], ["O", 0.3067, 0.9544, 0.3311], ["O", 0.8456, 0.2675, 0.6722], ["Zr", 0.1949, 0.15, 0.6069], ["O", 0.6207, 0.2718, 0.5903], ["Zr", 0.9379, 0.3705, 0.3557], ["Al", 0.7201, 0.8323, 0.7043], ["O", 0.4986, 0.4631, 0.5764], ["O", 0.4964, 0.4349, 0.6963], ["H", 0.3844, 0.7009, 0.2263], ["H", 0.2331, 0.2277, 0.2491], ["H", 0.5791, 0.0293, 0.2484], ["H", 0.8696, 0.765, 0.2206], ["H", 0.2468, 0.9516, 0.8918], ["H", 0.6681, 0.9537, 0.8921], ["H", 0.8998, 0.2679, 0.9151], ["H", 0.4378, 0.9673, 0.8867]]}, "definitions": "The barrier for holes is the channel's valence edge less the insulator's, and that for electrons is the insulator's conduction edge less the channel's. By our own rule, the glass's valence edge passes over one filled level for every 20 anions, which in oxides usually puts it 0.2 to 0.7 eV under the highest, and with nitrogen can put it further. Its conduction edge passes over up to as many empty levels that are spread over fewer than ten atoms.", "run_times": ["r²SCAN and HSE06 on the channel in our DFT code, 2 runs (3 to 12 atoms): 17 to 235 s each on 16 vCPUs (AMD EPYC, Intel Xeon).", "melt, quench and vibrations of the glass with PET-MAD, 6 runs (110 atoms): 1,083 to 4,447 s each on 4 vCPUs (AMD EPYC, Intel Xeon).", "r²SCAN relaxation of the glass in our DFT code, 6 runs (110 atoms): 102 to 348 s each on 16 vCPUs (AMD EPYC, Intel Xeon).", "levels of the glass in our DFT code, once with HSE06 and twice with dielectric-dependent PBE0, 6 runs (110 atoms): 188 to 1,112 s each on 16 vCPUs (AMD EPYC, Intel Xeon).", "melt and quench of the film with PET-MAD, 16 runs (166 atoms): 1,392 to 5,990 s each on 4 vCPUs (AMD EPYC, Intel Xeon).", "relaxation of the sheet on the film with PET-MAD and D3, 16 runs (202 atoms): 452 to 1,607 s each on 4 vCPUs (AMD EPYC).", "r²SCAN+rVV10 relaxation of the stack in our DFT code, 16 runs (202 atoms): 108 to 509 s each on 16 vCPUs (AMD EPYC, Intel Xeon)."]}